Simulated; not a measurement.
{"formula": "HgCdS2", "space_group": "P2_1/m", "property": "Bader charges", "method": {"name": "r²SCAN+rVV10, with Bader's analysis of the density", "program": "our DFT code", "known_error": "In our tests on over 100 crystals, our DFT code's and VASP's mean charges of an element differed by 0.01 e in the median, and by about 0.3 e at most, in perchlorates, where our DFT code's match a calculation with all the electrons."}, "notes": ["Sites are numbered by element in the order of the structure's list, and are given only where an element's atoms differ by 0.05 e or more.", "A Bader charge is not an oxidation state: in a salt it's usually smaller, and in an alloy it also counts how the atoms share the space.", "Our own script averages the atoms' charges, and gives any maximum of the density on a bond between two like atoms of a non-metal or metalloid to those atoms.", "The values leave out spin–orbit coupling.", "The remaining notes are on the crystal's structure and ground state.", "Without spin–orbit coupling, a narrow gap in r²SCAN+rVV10 of a compound of Sb, Te, Hg or Tl can be too wide as well as too narrow."], "caution": "The crystal's structure or ground state is in some doubt; see the notes after the results.", "structure": {"cell": {"a": 6.265, "b": 3.986, "c": 7.784, "beta": 94.04}, "sites": [["Hg", "2e", -0.0606, 0.25, 0.2155], ["Cd", "2e", 0.5455, 0.25, 0.7134], ["S", "2e", 0.2573, 0.25, 0.9148], ["S", "2e", 0.2679, 0.25, 0.406]], "relaxed_in": "r²SCAN+rVV10", "starting_structure": "a calculated one from the Alexandria database"}, "values": {"mean_charges_e": {"Hg": 0.56, "Cd": 0.93, "S": -0.75}, "charges_of_unlike_sites_e": {"S1": -0.69, "S2": -0.8}, "mean_basin_volumes_Å3": {"Hg": 24.7, "Cd": 19.5, "S": 26.4}}, "ground_state": {"method": "r²SCAN+rVV10", "program": "our DFT code", "energy_above_hull_meV_per_atom": 104, "magnetic_order": "none"}, "notes_on_the_results": {"notes": ["The remaining notes are on the crystal's structure and ground state.", "The crystal's relaxation moved far from the starting structure.", "Another structure of this formula, one built by analogy in space group P-4m2, lies 78 meV per atom below the crystal."]}, "run_times": {"this_property": ["Our DFT code, r²SCAN+rVV10 single point with Bader charges (8 atoms, 200 k-points): 21 s on 4 vCPUs (AMD EPYC)."]}}